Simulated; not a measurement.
{"step": "MoO2Cl2* + Si* → MoO2Cl* + SiCl*", "covered_by": "Si*, 19 in the cell, or 16.9 a nm²", "face": "Mo(110)", "about": "Part of a network of reactions for the thermal atomic layer deposition of Mo on itself. The slab was cut from the crystal at rev-vdW-DF2's lattice (a = 3.149 Å), and is 6.7 Å thick, with its lowest 50% of atoms held. In rev-vdW-DF2's tests of this slab with Cl, CO and an adatom, a finer k-mesh than the energies' moved an energy of adsorption by up to 0.03 eV (1.5%), a wider cell (where the site was the same) by 0.02 eV (0.8%), and more held layers by 0.02 eV (0.9%), where the percentages are of those energies' mean size. ", "method": "Plane-wave PAW DFT in our DFT code. rev-vdW-DF2 made the structures and vibrations, from starts that learned potentials proposed, and r²SCAN+rVV10, optB88-vdW and RPBE are single points on those structures. optB88-vdW is close kin to rev-vdW-DF2, so their agreement shows little. RPBE has no dispersion, so it binds large fragments too weakly, to the slab and to each other. A star marks what is adsorbed. Energies are electronic, with no zero-point energy unless they say so. PET-MAD ran with D3 dispersion. The slab is Mo64, with its lowest 32 atoms held, in a cell of 1.12 nm² by 27.5 Å, with a dipole correction. Its k-mesh is 2×2 shifted for structures and 3×3 for energies, which are extrapolated from a Gaussian smearing of 0.2 eV. Each energy had a search for lower electronic states. rev-vdW-DF2's also tested for a magnet, and the other methods have spin only where it found one. In a bond or a structure the slab's atoms are marked (s) and the layer's (l), and z is from the slab's highest atom under the layer alone. Atoms count as bonded within 1.22 times the sum of their covalent radii plus 0.1 Å, and hollows of different stacking aren't told apart. Wavenumbers are with the slab held still, so by the reduced mass the stretch of a bond to one of its atoms is too low, by up to about half where that atom is much the lighter. The layer is held still too, so the stretch of a heavy atom's bond to one of its light atoms can be several times too low. The layer serves as the surface. Its atoms stay near their places in the lowest arrangement found in which all touch the slab, and none of the slab's moves by over about 1.8 Å. Each energy is taken against that layer alone. Whatever the equation names is added to the whole layer. Whether such a layer would form, or last at a process's temperature, isn't tested here. Each reactant and product is at its lowest found, in a cell of its own with the whole layer.", "the_layer_alone_in_rev-vdW-DF2": {"copies_by_their_bonds": {"Si to 3 Mo": 14, "no bond to the slab": 2, "Si to 4 Mo": 2, "Si to 1 Mo": 1}, "contacts_of_bonding_length_between_copies": {"Si–Si": 34}}, "search": "The learned potential PET-MAD began 18 scans and 40 guesses with the bonds half made, and refined the lowest. DFT tried 2 of its lowest paths, and a lower one may exist. Moves between sites are taken to be faster than the step.", "known_errors": ["Against 15 barriers of small molecules on Ru, Rh, Ir and NiAl, derived from measurements (three are those of functionals that match molecular beams, one of them RPBE), the mean absolute error was 0.41 eV (46% of the mean size) in rev-vdW-DF2, 0.50 (55%) in r²SCAN+rVV10, 0.35 (39%) in optB88-vdW and 0.16 (18%) in RPBE. On average rev-vdW-DF2 put the 7 from the gas 0.56 eV (77%) too low, the 5 splittings on the surface 0.29 eV (31%) too low and the 3 recombinations 0.28 eV (22%) too high. In rev-vdW-DF2, 29 differences between them of over 0.2 eV (0.87 on average) were 58% off, and 86% had the right sign. So rev-vdW-DF2 missed our pass mark (0.2 eV and 25%, with differences under 50% off and 85% right in sign). RPBE met it. Trends between faces are barely tested. No measured case had a halogen, a precursor or a large ligand, or was on Mo or a silicide.", "In all 26 whole reactions that were checked against tabulated enthalpies (of metal halides, carbonyls and RuO₄), all four methods put the way from the gaseous precursor to the film too far uphill, by a mean 1.6 to 1.9 eV a molecule (47% to 57% of the mean size). Their spread doesn't show this error, and how it's shared among the steps is unknown.", "That check is of clean faces. Among spectators only two values were checked, water's binding among O on Ru and CO's barrier to burning among O on Rh (with 0.44 of a layer, against the measured 0.5), and the mean absolute error was 0.18 eV (20% of the mean size) in rev-vdW-DF2, 0.33 (37%) in r²SCAN+rVV10, 0.18 (21%) in optB88-vdW and 0.27 (30%) in RPBE. These are too few for a pass.", "A lower arrangement may exist. A fragment that is no step's reactant has seldom had such a start.", "Of 161 random states and tops on covered faces, a search twice as long from another seed found one lower by over 0.1 eV for 29 (18%), by 1.12 eV at most, and only a higher one for 25. It found one for 1 of the 2 that had none.", "In 14 random cases with no spin in the narrower cells, VASP's r²SCAN+rVV10 gave the saddles' heights over their two ends within 0.008 eV of this program's on average (1.0% of their mean size), and 0.04 eV at worst."], "outcome": "The top is a saddle that was converged on DFT's forces, with a negative curvature along its mode. DFT relaxations from its two sides gave the structures before and after it. Those could stop at 0.05 eV/Å, so either may be a shelf and no true minimum.", "top_above_the_reactants_eV": {"covered": {"rev-vdW-DF2": 0.68, "r²SCAN+rVV10": 0.78, "optB88-vdW": 0.83, "RPBE": 0.68, "range": "0.15 eV, 20% of their mean size (0.15 eV without RPBE)"}}, "top_above_the_products_eV": {"covered": {"rev-vdW-DF2": 1.66, "r²SCAN+rVV10": 1.53, "optB88-vdW": 1.7, "RPBE": 1.76, "range": "0.23 eV, 14% of their mean size (0.17 eV without RPBE)"}}, "reaction_energy_eV": {"covered": {"rev-vdW-DF2": -0.98, "r²SCAN+rVV10": -0.75, "optB88-vdW": -0.86, "RPBE": -1.08, "range": "0.33 eV, 36% of their mean size (0.23 eV without RPBE)", "signs": "agree"}, "clean": {"rev-vdW-DF2": 0.48, "r²SCAN+rVV10": 0.49, "optB88-vdW": 0.44, "RPBE": 0.01}}, "rates": {"about": "By transition-state theory, at kT/h over the highest in free energy of the top and the two sides, with no tunnelling, diffusion or count of equivalent paths. Where two fragments meet, a constant is per site, and is to be multiplied by both coverages. The adsorbate's atoms vibrate harmonically on a rigid slab, with imaginary modes and those under 50 cm⁻¹ raised to that, which understates the entropy of what is loosely bound. They leave out the layer's own vibrations and the entropy of its arrangements.", "°C": [200, 300, 400], "forward": {"rev-vdW-DF2_zero_point_change_to_the_top_eV": 0.0, "rev-vdW-DF2_prefactor_over_the_top_at_300_°C_per_s": "2.1e+12", "log10_rate_constant_per_s": {"rev-vdW-DF2": [5.2, 6.4, 7.3], "r²SCAN+rVV10": [4.0, 5.5, 6.5], "optB88-vdW": [3.5, 5.0, 6.1], "RPBE": [5.1, 6.4, 7.3], "range": [1.7, 1.4, 1.2], "range_without_RPBE": [1.7, 1.4, 1.2]}}, "backward": {"rev-vdW-DF2_zero_point_change_to_the_top_eV": -0.01, "rev-vdW-DF2_prefactor_over_the_top_at_300_°C_per_s": "9.3e+12", "log10_rate_constant_per_s": {"rev-vdW-DF2": [-4.6, -1.5, 0.7], "r²SCAN+rVV10": [-3.2, -0.4, 1.7], "optB88-vdW": [-5.0, -1.8, 0.4], "RPBE": [-5.7, -2.4, -0.1], "range": [2.5, 2.0, 1.8], "range_without_RPBE": [1.8, 1.4, 1.3]}}}, "in_rev-vdW-DF2": {"apart": {"MoO2Cl2*": "Mo to 2 Si; O to 2 Si", "Si*": "Si to 3 Si", "MoO2Cl*": "Mo to 3 Si; O to 1 Si (×2)", "SiCl*": "Si to 3 Si"}, "along_the_path": {"before": {"eV_against_the_top_on_the_structures_mesh": -0.37, "parting_Mo1–Cl3_Å": 2.32, "forming_Cl3–Si6_Å": 3.81, "bonded": "Mo to 2 Si; O to 1 Si; Si to 3 Si"}, "top": {"eV_against_the_top_on_the_structures_mesh": 0.0, "parting_Mo1–Cl3_Å": 3.08, "forming_Cl3–Si6_Å": 2.21, "bonded": "Mo to 3 Si; O to 1 Si; Si to 3 Si"}, "after": {"eV_against_the_top_on_the_structures_mesh": -0.61, "parting_Mo1–Cl3_Å": 5.11, "forming_Cl3–Si6_Å": 2.07, "bonded": "Mo to 3 Si; O to 1 Si; Si to 3 Si"}}, "at_the_top": {"bonds_to_the_slab_Å": {"Mo1–Si(l)": [2.55, 2.81, 3.07], "O5–Si(l)": [1.65], "Si6–Si(l)": [2.37, 2.43, 2.62]}, "own_bonds_Å": {"Mo1–Cl2": 2.34, "Mo1–O4": 1.68, "Mo1–O5": 1.96, "Cl3–Si6": 2.21}, "bader_charge_e": -0.96, "bader_charges_e": {"Mo1": 1.7, "Cl2": -0.54, "Cl3": -0.67, "O4": -0.74, "O5": -1.39, "Si6": 0.67}, "work_function_eV": {"the_layer_alone": 4.85, "with_it": 5.33}, "wavenumbers_cm-1": "104i 36 60 81 102 119 126 140 195 216 224 257 268 337 361 479 650 948"}}, "notes": ["The equation's Si* is a further atom on the whole layer, which is often bound more weakly than the layer's own, and its coverage isn't the layer's. Handing the same piece to the layer's own atoms is another step, the plain splitting.", "The clean face's top is no saddle."], "doubts": ["Some of these results are doubtful; see the notes after them."], "notes_on_the_results": {"doubts": ["MoO2Cl2* moves an atom of the slab or the layer by 1.11 Å, so it doesn't simply lie on the face as that was cut.", "In MoO2Cl2* one Mo–O bond is 2.46 Å, against another's 1.68, so that ligand has nearly left.", "On PET-MAD 51 of 64 starts of MoO2Cl2* on the clean face broke up, so it may split as it lands. Its state is only the lowest that stayed whole.", "In rev-vdW-DF2 1 of 5 starts of MoO2Cl* on the clean face didn't stay as they were. The lowest of those became MoO2* + Cl*, 0.40 eV below the given state, which may be short-lived.", "SiCl* moves an atom of the slab or the layer by 0.85 Å, so it doesn't simply lie on the face as that was cut.", "In rev-vdW-DF2 2 of 3 starts of SiCl* on the clean face didn't stay as they were. The lowest of those became Cl* + Si*, 0.85 eV below the given state, which may be short-lived."]}, "run_times": ["a search for a fragment's layers with the learned potential PET-MAD (89 atoms): 1,412 s on 16 vCPUs (AMD EPYC).", "anneals by molecular dynamics, and relaxations with a learned potential, and not DFT (83 atoms): 107 s on one shared H100.", "relaxations with a learned potential, and not DFT (83 atoms): 2 s on one shared H100.", "rev-vdW-DF2 relaxation of a slab in our DFT code, 5 runs (83 atoms): 49 to 79 s each on 16 vCPUs (AMD EPYC).", "rev-vdW-DF2 single point on a slab in our DFT code, with a search for lower electronic states, 4 runs (83 to 89 atoms): 40 to 967 s each on 16 vCPUs (AMD EPYC, Intel Xeon).", "a search for a fragment's poses with the learned potential PET-MAD (88 atoms): 710 s on 16 vCPUs (AMD EPYC).", "a search for a step's saddles with the learned potential PET-MAD (89 atoms): 1,605 s on 16 vCPUs (Intel Xeon).", "rev-vdW-DF2 search for a saddle and its ends in our DFT code, with the learned potential PET-MAD choosing the steps (89 atoms): 2,687 s on 16 vCPUs (AMD EPYC).", "r²SCAN+rVV10 single point on a slab in our DFT code, with a search for lower electronic states, 2 runs (83 to 89 atoms): 249 to 264 s each on 16 vCPUs (AMD EPYC).", "optB88-vdW single point on a slab in our DFT code, with a search for lower electronic states, 2 runs (83 to 89 atoms): 96 to 102 s each on 16 vCPUs (AMD EPYC, Intel Xeon).", "RPBE single point on a slab in our DFT code, with a search for lower electronic states, 2 runs (83 to 89 atoms): 54 to 58 s each on 16 vCPUs (AMD EPYC).", "rev-vdW-DF2 force constants of an adsorbate by finite differences in our DFT code (89 atoms): 1,461 s on 16 vCPUs (AMD EPYC)."]}